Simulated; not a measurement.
{"formula": "Cs2RbAlH6", "space_group": "Fm-3m", "property": "orbital make-up of the electronic states", "method": {"name": "r²SCAN, with Löwdin's projections of the states", "program": "our DFT code", "known_error": "In our tests on 61 crystals, our DFT code and VASP agreed within 0.05 eV on a centre and 1 point on a share nine times in ten, but another choice of orbitals often changes a share by 10 to 60% of itself, and typically moves a centre by 0.1 eV, or by 0.3 for an early metal's d and 0.7 for a metal's p."}, "notes": ["Our DFT code projects the states on free atoms' orbitals, made orthogonal by Löwdin's method, and our own script averages over energy, so counts and shares are approximate.", "A shell's centre is the mean energy of the middle 80% of its filled states, over all its element's atoms, and its marks are the means around their 10% and 90% points. Its count includes its share of the bonds, so a formally empty shell has one too.", "Energies are from the valence-band top, and states are counted down to −12 eV, or −17 for Cs 5p, Rb 4p and Al 3p. A shell may have gaps between its marks, so its centre is a mean and needn't be a level. Weight in a distant band can pull a mark far out, and the centre too.", "The shares of the highest filled and the lowest empty state are means over any states that are degenerate with them. Those within 0.3 eV can differ, since a flatter band nearby can outweigh that state.", "The empty d shell of Cs isn't projected on, so the other atoms' shares take in part of that weight.", "These states are calculated without spin–orbit coupling, which would split Cs 5p and Rb 4p.", "The remaining notes are on the crystal's structure and ground state.", "The gap in r²SCAN is typically 20 to 30% too narrow, by our tests."], "caution": "Some of these results are doubtful; see the notes after them.", "structure": {"cell": {"a": 8.99}, "sites": [["Cs", "8c", 0.25, 0.25, 0.25], ["Rb", "4a", 0, 0, 0], ["Al", "4b", 0.5, 0.5, 0.5], ["H", "24e", 0.3027, 0, 0]], "relaxed_in": "r²SCAN", "starting_structure": "a calculated one from the Alexandria database"}, "values": {"filled_shells": {"Cs 5p": {"electrons_per_atom": 6.0, "centre_eV": -8.09, "lower_mark_eV": -8.4, "upper_mark_eV": -7.6}, "Rb 4p": {"electrons_per_atom": 6.0, "centre_eV": -10.84, "lower_mark_eV": -10.9, "upper_mark_eV": -10.6}, "Al 3p": {"electrons_per_atom": 2.2, "centre_eV": -2.06, "lower_mark_eV": -4.0, "upper_mark_eV": -1.9}, "H 1s": {"electrons_per_atom": 1.4, "centre_eV": -1.5, "lower_mark_eV": -4.9, "upper_mark_eV": -0.1}}, "shares_within_0.3_eV_of_the_valence_band_top_percent": {"H 1s": 94, "the rest": 6}, "shares_within_0.3_eV_of_the_conduction_band_bottom_percent": {"H 1s": 1, "the rest": 99}, "shares_of_the_highest_filled_state_percent": {"H 1s": 95, "the rest": 5}, "shares_of_the_lowest_empty_state_percent": {"the rest": 100}}, "ground_state": {"method": "r²SCAN", "program": "our DFT code", "energy_above_hull_meV_per_atom": 0, "magnetic_order": "none"}, "notes_on_the_results": {"notes": ["The highest energy at which Cs 5p holds most of the states is −7.81 eV, and the next band begins 2.15 eV above that. The highest energy at which Rb 4p holds most of the states is −10.76 eV, and the next band begins 2.15 eV above that.", "The rest of the states lies in shells that aren't named, such as most elements' outer s, or in no orbital, as between the atoms. At the conduction-band bottom it is so large that the named shells are a poor description. Most metals' empty p shells aren't projected on, so their neighbours' counts and shares take in part of that weight."]}, "run_times": {"this_property": ["Our DFT code, r²SCAN single point with density of states (10 atoms, 5×5×5 k-mesh, 11×11×11 k-mesh for the density of states): 5 s on 16 vCPUs (AMD EPYC)."]}}